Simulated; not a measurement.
{"material": "LiLuSn", "space_group": "P6_3mc (186)", "method": "Plane-wave PAW DFT in our DFT code, on a perfect, fully ordered crystal, which may really be disordered, or stable only at another pressure or temperature. The main method, r²SCAN, relaxed it at 0 K within its space group, and searched its primitive cell for a lower electronic or magnetic state. Its Fermi surface is in r²SCAN, PBEsol, LAK (the meta-GGA of Lebeda, Aschebrock and Kümmel), HSE06 and r²SCAN with spin–orbit coupling, all from that structure and any moments, with no further search. Spin–orbit coupling is left out unless it's named. The interpolated bands were cut into sheets at a row of energies, for a thermal mean at 295 K, and Chambers's formula was summed over the electrons' semiclassical orbits on them, without magnetic breakdown. Except in any section on phonons, the scattering isn't calculated. Every state is assumed to have either the same mean free path λ or the same relaxation time, whose size then cancels from the weak-field Hall coefficient. In r²SCAN, PBEsol, LAK, HSE06 and r²SCAN with spin–orbit coupling the sheets are the program's coarser ones, since the run with the usual ones failed. The Hall tensors for assumed scattering in r²SCAN, PBEsol, LAK, HSE06 and r²SCAN with spin–orbit coupling, at 295 K, and any bands' parts of them, come instead from further runs, in which our own code summed the weak-field limit of Chambers's formula over the sheets' triangles, with no orbits. Those sheets were cut at the usual accuracy. In r²SCAN, LAK, HSE06 and r²SCAN with spin–orbit coupling that sum took a denser row of energies, since its terms change sharply with energy.", "definitions": "The Hall tensor R is that of E = (R B) × J, and is negative for electrons. Its mean is a third of its trace. The Hall density is 1/|eR|, from that mean, and counts the carriers only for a single round pocket. ρλ is the resistivity times an equal path, and its mean is that of the mean conductivity. The Hall mobility is the size of the mean R over the mean resistivity, so in an anisotropic metal it mixes directions. It's left out where the anisotropy is extreme, or puts it above the mobility for every choice of axes. The ballistic conductance is per area of the named plane. x lies along a, y in the plane of a and b, and z at right angles to both.", "tests": "Our tests, as shares of a Hall tensor's largest component (or of 0.5e-10 m³/C, if that is more), for assumed scattering: in the main method, finer meshes and sheets moved about 4,000 metals' tensors at 0 K by a median 0.3%, about one in 100 by over 10%, and the worst by 56%. Our own sum over the triangles stands in for the orbits where the usual sheets failed, where ρλ differs over tenfold between directions, or where the tensors at 0 and 295 K lie very far apart. In PBEsol, VASP with BoltzTraP2 repeated 131 cells of up to 8 atoms within a median 2.5% for equal paths and 5% for equal times, though a tenth were over about 20% off, and the worst 73%. The finer settings moved the mean transverse magnetoresistance at 100 T nm by a median 0.3% of itself and up to 20%, where it's over 0.001%. HSE06's k-mesh is twice as coarse as the others', and neither it nor the phonons' meshes were tested.", "lab_check": "Our Hall coefficients missed their lab check, which was fixed beforehand for equal paths. In 15 nonmagnetic compounds at room temperature, two of them silicides and none an aluminide, the main method's differed from the measured ones by a median 59%, with one sign wrong, and 5 of 14 elements' signs were wrong too. For equal times the compounds' differed by 57%, with no sign wrong. With the phonons' own scattering they differed by 39%, with no sign wrong, in the 14 that gave a value. Most of the measurements are of films or were read off figures, and three doubtful ones were left out. Other studies of three of our worst misses, which we looked for only afterwards, differ from those used by up to tenfold and lie nearer to ours, so these figures may overstate our errors up to twofold.", "doubts": ["Some of these results are doubtful; see the notes after them."], "with_the_phonons'_scattering": "Its phonons weren't calculated, so its stability is unchecked too.", "Hall_coefficient_at_295_K_for_assumed_scattering_1e-10_m3_C": {"r²SCAN": {"equal_mean_free_paths": {"field along a": -1.97, "field along c": 4.68, "mean": 0.246}, "equal_relaxation_times": {"field along a": 3.97, "field along c": 14.7, "mean": 7.55}}, "PBEsol": {"equal_mean_free_paths": {"field along a": -1.37, "field along c": 3.64, "mean": 0.302}, "equal_relaxation_times": {"field along a": -1.95, "field along c": 8.75, "mean": 1.62}}, "LAK": {"equal_mean_free_paths": {"field along a": -2.56, "field along c": 2.99, "mean": -0.707}, "equal_relaxation_times": {"field along a": 1.19, "field along c": 13.0, "mean": 5.12}}, "HSE06": {"equal_mean_free_paths": {"field along a": -4.04, "field along c": 1.66, "mean": -2.14}, "equal_relaxation_times": {"field along a": 8.65, "field along c": 18.6, "mean": 12.0}}, "r²SCAN with spin–orbit coupling": {"equal_mean_free_paths": {"field along a": -1.42, "field along c": 2.1, "mean": -0.244}, "equal_relaxation_times": {"field along a": 3.0, "field along c": 11.1, "mean": 5.69}}}, "its_mean_for_equal_paths": {"sign": "The methods disagree on its sign.", "range_across_methods_1e-10_m3_C": 2.44, "as_percent_of_their_mean_size": 340.0, "equal_times_give_the_opposite_sign_in": ["LAK", "HSE06", "r²SCAN with spin–orbit coupling"]}, "by_band_in_r²SCAN_for_equal_paths": {"about": "The bands near the Fermi level, upwards in energy, but for those with next to no part. Two that a screw axis sticks together on a face of the zone count as one.", "bands": [{"percent_of_the_conductivity": 0.0, "part_of_the_mean_Hall_coefficient_1e-10_m3_C": 0.035}, {"percent_of_the_conductivity": 49.7, "part_of_the_mean_Hall_coefficient_1e-10_m3_C": 40.0}, {"percent_of_the_conductivity": 50.1, "part_of_the_mean_Hall_coefficient_1e-10_m3_C": -39.4}, {"percent_of_the_conductivity": 0.2, "part_of_the_mean_Hall_coefficient_1e-10_m3_C": -0.419}]}, "magnetoresistance": {"about": "The rise of the resistivity in a field, in % and to no finer than 0.001, for equal paths. It depends only on the field times the path. A mean is over fields and currents along x, y and z. These values have no lab check.", "transverse_mean": {"r²SCAN": {"100 T nm": 12.0, "1000 T nm": 270.0}, "PBEsol": {"100 T nm": 11.0, "1000 T nm": 250.0}, "LAK": {"100 T nm": 12.0, "1000 T nm": 270.0}, "HSE06": {"100 T nm": 13.0, "1000 T nm": 290.0}, "r²SCAN with spin–orbit coupling": {"100 T nm": 12.0, "1000 T nm": 270.0}}, "longitudinal_mean": {"r²SCAN": {"100 T nm": 5.7, "1000 T nm": 55.0}, "PBEsol": {"100 T nm": 5.1, "1000 T nm": 53.0}, "LAK": {"100 T nm": 5.4, "1000 T nm": 54.0}, "HSE06": {"100 T nm": 5.7, "1000 T nm": 56.0}, "r²SCAN with spin–orbit coupling": {"100 T nm": 6.0, "1000 T nm": 59.0}}, "in_r²SCAN_at_100_T_nm": {"field along x": {"current along x": 4.6, "current along y": 7.6, "current along z": 12.0}, "field along y": {"current along x": 7.7, "current along y": 4.9, "current along z": 12.0}, "field along z": {"current along x": 18.0, "current along y": 18.0, "current along z": 7.5}}}, "Fermi_surface": {"r²SCAN": {"rho_lambda_1e-16_ohm_m2": {"along a": 49.9, "along c": 59.8, "mean": 52.8}, "mean_speed_1e5_m_s": 4.73, "ballistic_conductance_1e15_S_m2": {"(0001)": 0.125, "(10-10)": 0.145, "(11-20)": 0.147, "(10-11)": 0.139}}, "PBEsol": {"rho_lambda_1e-16_ohm_m2": {"along a": 44.4, "along c": 55.1, "mean": 47.5}, "mean_speed_1e5_m_s": 4.38, "ballistic_conductance_1e15_S_m2": {"(0001)": 0.137, "(10-10)": 0.161, "(11-20)": 0.164, "(10-11)": 0.154}}, "LAK": {"rho_lambda_1e-16_ohm_m2": {"along a": 47.1, "along c": 57.5, "mean": 50.2}, "mean_speed_1e5_m_s": 4.81, "ballistic_conductance_1e15_S_m2": {"(0001)": 0.13, "(10-10)": 0.153, "(11-20)": 0.155, "(10-11)": 0.146}}, "HSE06": {"rho_lambda_1e-16_ohm_m2": {"along a": 53.7, "along c": 67.3, "mean": 57.6}, "mean_speed_1e5_m_s": 5.23, "ballistic_conductance_1e15_S_m2": {"(0001)": 0.112, "(10-10)": 0.134, "(11-20)": 0.135, "(10-11)": 0.127}}, "r²SCAN with spin–orbit coupling": {"rho_lambda_1e-16_ohm_m2": {"along a": 49.9, "along c": 63.1, "mean": 53.6}, "mean_speed_1e5_m_s": 4.66, "ballistic_conductance_1e15_S_m2": {"(0001)": 0.122, "(10-10)": 0.145, "(11-20)": 0.147, "(10-11)": 0.136}}}, "at_0_K": {"Hall_coefficient_1e-10_m3_C": {"r²SCAN": {"equal_mean_free_paths": {"field along a": -4.98, "field along c": 11.9, "mean": 0.635}, "equal_relaxation_times": {"field along a": 2.57, "field along c": 20.8, "mean": 8.64}}, "PBEsol": {"equal_mean_free_paths": {"field along a": 1.12, "field along c": 12.0, "mean": 4.75}, "equal_relaxation_times": {"field along a": -2.08, "field along c": 16.3, "mean": 4.05}}, "LAK": {"equal_mean_free_paths": {"field along a": -9.07, "field along c": 6.83, "mean": -3.77}, "equal_relaxation_times": {"field along a": -0.87, "field along c": 19.9, "mean": 6.04}}, "HSE06": {"equal_mean_free_paths": {"field along a": -11.4, "field along c": 10.4, "mean": -4.15}, "equal_relaxation_times": {"field along a": 5.87, "field along c": 25.5, "mean": 12.4}}, "r²SCAN with spin–orbit coupling": {"equal_mean_free_paths": {"field along a": -5.51, "field along c": 3.5, "mean": -2.5}, "equal_relaxation_times": {"field along a": 2.96, "field along c": 16.1, "mean": 7.32}}}, "largest_change_of_a_component_with_finer_meshes_and_sheets_in_r²SCAN": {"equal_mean_free_paths": {"1e-10_m3_C": 0.1, "percent_of_the_largest_component": 0.9}, "equal_relaxation_times": {"1e-10_m3_C": 0.048, "percent_of_the_largest_component": 0.2}}}, "copper_calculated_likewise": {"Hall_coefficient_at_295_K_1e-10_m3_C": {"with_the_phonons'_scattering": {"r²SCAN": -0.399, "PBEsol": -0.389, "RPBE": -0.477}, "equal_mean_free_paths": {"r²SCAN": -0.357, "PBEsol": -0.358, "LAK": -0.35, "HSE06": -0.375}, "equal_relaxation_times": {"r²SCAN": -0.452, "PBEsol": -0.453, "LAK": -0.444, "HSE06": -0.472}}, "transverse_magnetoresistance_at_100_T_nm_percent": {"r²SCAN": 0.027, "PBEsol": 0.027, "LAK": 0.027, "HSE06": 0.028}}, "structure_in_r²SCAN": {"conventional_cell": {"lengths_A": [9.231, 9.231, 7.0962], "angles_deg": [90.0, 90.0, 120.0]}, "primitive_vectors_A": [[9.231, 0.0, 0.0], [-4.6155, 7.9942, 0.0], [0.0, 0.0, 7.0962]], "fractional_sites": [["Li", 0.3333, 0.6667, 0.0011], ["Li", 0.6667, 0.3333, 0.5011], ["Li", 0.1668, 0.8332, 0.3879], ["Li", 0.1668, 0.3337, 0.3879], ["Li", 0.6663, 0.8332, 0.3879], ["Li", 0.8332, 0.1668, 0.8879], ["Li", 0.8332, 0.6663, 0.8879], ["Li", 0.3337, 0.1668, 0.8879], ["Lu", 0.0, 0.0, 0.1774], ["Lu", 0.0, 0.0, 0.6774], ["Lu", 0.4888, 0.5112, 0.6837], ["Lu", 0.4888, 0.9775, 0.6837], ["Lu", 0.0225, 0.5112, 0.6837], ["Lu", 0.5112, 0.4888, 0.1837], ["Lu", 0.5112, 0.0225, 0.1837], ["Lu", 0.9775, 0.4888, 0.1837], ["Sn", 0.3333, 0.6667, 0.42], ["Sn", 0.6667, 0.3333, 0.92], ["Sn", 0.1667, 0.8333, 0.9458], ["Sn", 0.1667, 0.3334, 0.9458], ["Sn", 0.6666, 0.8333, 0.9458], ["Sn", 0.8333, 0.1667, 0.4458], ["Sn", 0.8333, 0.6666, 0.4458], ["Sn", 0.3334, 0.1667, 0.4458]]}, "notes_on_the_results": {"doubts": ["In HSE06 the program found a gap on its coarse mesh, and warned that it may be false.", "For a field along at least one axis, the Hall coefficient's sign depends on the scattering.", "In r²SCAN its bands' parts of the mean Hall coefficient for equal paths nearly cancel, so unequal scattering could change even its sign.", "In PBEsol the Hall tensor's terms change sharply with energy, which our row of energies may not resolve, so at 295 K it may be 10% off or more."]}, "run_times": ["r²SCAN relaxation of the crystal, with a search for lower electronic states, in our DFT code (24 atoms): 356 s on 32 vCPUs (AMD EPYC 9755).", "r²SCAN Fermi sheets at 295 K, with their orbits in a magnetic field, in our DFT code, in which at least one calculation stopped for want of memory: 222 s on 16 vCPUs (Intel Xeon).", "r²SCAN Fermi sheets at 295 K, with their orbits in a magnetic field, in our DFT code (24 atoms): 204 s on 16 vCPUs (AMD EPYC).", "r²SCAN Fermi sheets at 0 K, with their orbits in a magnetic field, in our DFT code, 2 runs (24 atoms): 72 to 257 s each on 16 vCPUs (AMD EPYC, Intel Xeon).", "PBEsol Fermi sheets at 295 K, with their orbits in a magnetic field, in our DFT code, in which at least one calculation stopped for want of memory: 302 s on 16 vCPUs (Intel Xeon).", "PBEsol Fermi sheets at 295 K, with their orbits in a magnetic field, in our DFT code (24 atoms): 312 s on 16 vCPUs (Intel Xeon).", "PBEsol Fermi sheets at 0 K, with their orbits in a magnetic field, in our DFT code (24 atoms): 191 s on 16 vCPUs (Intel Xeon).", "LAK Fermi sheets at 295 K, with their orbits in a magnetic field, in our DFT code, in which at least one calculation stopped for want of memory: 429 s on 16 vCPUs (Intel Xeon).", "LAK Fermi sheets at 295 K, with their orbits in a magnetic field, in our DFT code (24 atoms): 210 s on 16 vCPUs (AMD EPYC).", "LAK Fermi sheets at 0 K, with their orbits in a magnetic field, in our DFT code (24 atoms): 386 s on 16 vCPUs (Intel Xeon).", "HSE06 Fermi sheets at 295 K, with their orbits in a magnetic field, in our DFT code, in which at least one calculation stopped for want of memory: 342 s on 16 vCPUs (Intel Xeon).", "HSE06 Fermi sheets at 295 K, with their orbits in a magnetic field, in our DFT code (24 atoms): 216 s on 16 vCPUs (AMD EPYC).", "HSE06 Fermi sheets at 0 K, with their orbits in a magnetic field, in our DFT code (24 atoms): 421 s on 16 vCPUs (AMD EPYC 9755).", "r²SCAN with spin–orbit coupling Fermi sheets at 295 K, with their orbits in a magnetic field, in our DFT code, in which at least one calculation stopped for want of memory, 2 runs: 1,110 to 1,161 s each on 16 vCPUs (Intel Xeon).", "r²SCAN with spin–orbit coupling Fermi sheets at 295 K, with their orbits in a magnetic field, in our DFT code (24 atoms): 889 s on 32 vCPUs (Intel Xeon).", "r²SCAN with spin–orbit coupling Fermi sheets at 0 K, with their orbits in a magnetic field, in our DFT code (24 atoms): 432 s on 16 vCPUs (AMD EPYC).", "r²SCAN Fermi sheets at 295 K, for the sum over their triangles, in our DFT code, in which at least one calculation stopped for want of memory, 2 runs: 510 to 646 s each on 16 vCPUs (Intel Xeon).", "r²SCAN Fermi sheets at 295 K, for the sum over their triangles, in our DFT code, 2 runs (24 atoms): 554 to 1,298 s each on 32 vCPUs (AMD EPYC).", "PBEsol Fermi sheets at 295 K, for the sum over their triangles, in our DFT code (24 atoms): 2,372 s on 16 vCPUs (Intel Xeon).", "LAK Fermi sheets at 295 K, for the sum over their triangles, in our DFT code, in which at least one calculation stopped for want of memory, 2 runs: 125 to 282 s each on 16 vCPUs (AMD EPYC, Intel Xeon).", "LAK Fermi sheets at 295 K, for the sum over their triangles, in our DFT code, 2 runs (24 atoms): 684 to 1,744 s each on 32 vCPUs (AMD EPYC).", "HSE06 Fermi sheets at 295 K, for the sum over their triangles, in our DFT code, in which at least one calculation stopped for want of memory, 2 runs: 247 to 263 s each on 16 vCPUs (AMD EPYC).", "HSE06 Fermi sheets at 295 K, for the sum over their triangles, in our DFT code, 2 runs (24 atoms): 2,006 to 2,244 s each on 32 vCPUs (AMD EPYC, Intel Xeon).", "r²SCAN with spin–orbit coupling Fermi sheets at 295 K, for the sum over their triangles, in our DFT code, in which at least one calculation stopped for want of memory, 2 runs: 558 to 1,125 s each on 16 vCPUs (AMD EPYC, Intel Xeon).", "r²SCAN with spin–orbit coupling Fermi sheets at 295 K, for the sum over their triangles, in our DFT code, in which at least one calculation stopped for want of memory, 2 runs: 615 to 866 s each on 32 vCPUs (AMD EPYC, Intel Xeon).", "r²SCAN with spin–orbit coupling Fermi sheets at 295 K, for the sum over their triangles, in our DFT code, 2 runs (24 atoms): 6,449 to 14,044 s each on 32 vCPUs (AMD EPYC)."]}